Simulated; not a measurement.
{"formula": "ZrNiGa5", "space_group": "P4/mmm", "property": "Bader charges", "method": {"name": "r²SCAN, with Bader's analysis of the density", "program": "our DFT code", "known_error": "In our tests on over 100 crystals, our DFT code's and VASP's mean charges of an element differed by 0.01 e in the median, and by about 0.3 e at most, in perchlorates, where our DFT code's match a calculation with all the electrons."}, "notes": ["Sites are numbered by element in the order of the structure's list, and are given only where an element's atoms differ by 0.05 e or more.", "A Bader charge is not an oxidation state: in a salt it's usually smaller, and in an alloy it also counts how the atoms share the space.", "Our own script averages the atoms' charges, and gives any maximum of the density on a bond between two like atoms of a non-metal or metalloid to those atoms.", "Electrons between the atoms, as in an electride, count as an atom's unless the density has a maximum there."], "structure": {"cell": {"a": 4.131, "c": 6.594}, "sites": [["Zr", "1a", 0, 0, 0], ["Ni", "1b", 0, 0, 0.5], ["Ga", "1c", 0.5, 0.5, 0], ["Ga", "4i", 0, 0.5, 0.3033]], "relaxed_in": "r²SCAN", "starting_structure": "a calculated one from the Alexandria database"}, "values": {"mean_charges_e": {"Zr": 1.35, "Ni": -0.56, "Ga": -0.16}, "charges_of_unlike_sites_e": {"Ga1": -0.42, "Ga2": -0.09}, "mean_basin_volumes_Å3": {"Zr": 14.6, "Ni": 13.5, "Ga": 16.9}}, "ground_state": {"method": "r²SCAN", "program": "our DFT code", "energy_above_hull_meV_per_atom": 38, "magnetic_order": "none"}, "run_times": {"this_property": ["Our DFT code, r²SCAN single point with Bader charges (7 atoms, 720 k-points): 19 s on 4 vCPUs (AMD EPYC)."]}}